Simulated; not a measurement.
{"formula": "CsTi5Te8", "space_group": "C2/m", "property": "band gap", "method": {"name": "HSE06, without phonons or spin–orbit coupling", "program": "dft", "known_error": "In our tests on 44 magnetic insulators of 3d metals, HSE06 missed the measured gap, mostly an edge of absorption, by 0.7 eV on average, and was usually too wide."}, "notes": ["The least direct gap is taken within one spin.", "Spin–orbit coupling, which is left out, may narrow or close this gap.", "In our tests on 257 tellurides, it took 0.2 eV off the gap in the median, and up to 0.6.", "HSE06 can hold up moments and open a false gap in a compound that is really a metal, as many with one d electron or a mixed valence are.", "HSE06 with spin–orbit coupling isn't set up here for magnets.", "Coordinates of k are in the reciprocal axes of the conventional cell.", "The remaining notes are on the crystal's structure and ground state.", "r²SCAN+rVV10 can give a metal moments that are too large, or that the real one lacks, and can choose the wrong order."], "caution": "Some of these results are doubtful; see the notes after them.", "values": {"band_gap_eV": 0.08, "gap_type": "indirect", "valence_top_at": "Γ", "conduction_bottom_at": "zone-boundary point k = (1, 0, 0)", "least_direct_gap_eV": 0.29, "least_direct_gap_at": "Γ", "band_gap_with_spin_orbit_eV": null, "sizes_of_the_largest_moments_within_atomic_spheres_μB": {"Ti": 0.88}}, "structure": {"cell": {"a": 19.209, "b": 3.93, "c": 13.466, "beta": 130.71}, "sites": [["Cs", "2a", 0, 0, 0], ["Ti", "2c", 0, 0, 0.5], ["Ti", "4i", 0.1552, 0, 0.4662], ["Ti", "4i", 0.3238, 0, 0.1523], ["Te", "4i", 0.038, 0, 0.7385], ["Te", "4i", 0.3051, 0, 0.9314], ["Te", "4i", 0.3402, 0, 0.6755], ["Te", "4i", 0.3625, 0, 0.3977]], "relaxed_in": "r²SCAN+rVV10", "starting_structure": "a calculated one from the Open Quantum Materials Database"}, "ground_state": {"method": "r²SCAN+rVV10", "program": "dft", "energy_above_hull_meV_per_atom": 5, "band_gap_eV": 0.0, "band_gap_with_spin_orbit_eV": 0.0, "magnetic_order": "ferrimagnetic"}, "notes_on_the_results": {"notes": ["Both edges belong to the majority spin.", "HSE06's state is the lower of two that were found with the d or f orbitals filled differently, by 3 meV per atom.", "The remaining notes are on the crystal's structure and ground state.", "The crystal lies 5 meV per atom above another structure of this formula, one built by analogy with a form of CsTi₅Se₈, in space group C2/m too but with its atoms arranged differently."]}, "run_times": {"this_property": ["HSE06 single point with band energies (14 atoms, 48 k-points, bands at 13 k-points, spin-polarised): 2.2 min on 32 vCPUs (AMD EPYC).", "PBEsol+U single point, 6 runs (14 atoms, 12 k-points, spin-polarised): 21 to 61 s each on 4 vCPUs (AMD EPYC), summing to 3.7 min.", "PBEsol+U search for the lowest filling of the orbitals (14 atoms, 12 k-points, spin-polarised, light settings): 14 min on 4 vCPUs (AMD EPYC).", "HSE06 single point with band energies, 2 runs (14 atoms, 48 k-points, spin-polarised): 4.7 h (bands at 8 k-points) and 6.4 h (bands at 13 k-points) on 32 vCPUs (AMD EPYC).", "HSE06 single point with band energies (14 atoms, 48 k-points, bands at 8 k-points, spin-polarised): 2.1 min on 32 vCPUs (AMD EPYC).", "Together these used 359 vCPU-hours."]}}